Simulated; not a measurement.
{"material": "amorphous Ge₄₉As₁₁Se₃₁Te₉", "family": "selector and phase-change alloys", "design": {"base": "Ge", "second": "Te", "second_percent": 9, "third": "As", "third_percent": 11, "fourth": "Se", "fourth_percent": 31}, "nominal_atomic_percent": {"As": 11.0, "Ge": 49.0, "Se": 31.0, "Te": 9.0}, "method": "One cell of this glass, which learned potentials quenched from the melt and DFT then relaxed. One cell's values scatter about the glass's. The melts were cooled under a load, which was chosen to bring six trial glasses near their measured densities. So fast a quench leaves more disorder than a real glass has, and the composition may really crystallise or unmix. VASP then calculated the cells in r²SCAN+rVV10 at one k-point, without spin. A cell counts as relaxed if no force is over 0.15 eV/Å. A learned potential proposes how the ions follow a strain or a field, and directions in which it slides are pinned. That can leave one cell's modulus a fifth too high. The moduli are Voigt's averages, an upper bound. Neighbours are counted within 0.4 Å of the sum of their covalent radii but not across four-membered rings, and their means are over the atoms. The mean bond length averages each kind of bond's median. The formation energy is from the elements' crystals and molecules, whose runs had their own cutoff and k-meshes, with no correction. The electrons' responses are plain r²SCAN's. The spectrum is of independent electrons on a finer mesh, with the empty bands raised by HSE06's shift. Tauc's line is fitted where α is 100,000 to 400,000 per cm. The index is at 1550 nm, from that spectrum alone. The index leaves out the defects' absorption, below the Tauc gap or under 0.25 eV in r²SCAN. A nearly gapless cell's index can be a fifth from the others'.", "check_against_measurements": {"summary": "Against measurements on chalcogenide films and glasses, this method's mean error, and its root-mean-square error in a change, were: density 3% low and 4% (32 cases, and 1 with no value); Young's modulus 14% low and 20% (32 cases); index 7% high and 11% (18 cases); dielectric constant κ 4% high and 24% (8 cases, and 2 with no value); Tauc gap 22% low and 29% (27 cases). Over amorphous materials of all sorts, they were 1% high and 2% for 50 bond lengths, and 1% high and 13% for 53 coordination numbers. Between like materials the Tauc gap did no better than predicting no change. There were too few cases to judge dielectric constant κ. No formation energy or thermal conductivity was compared.", "properties": {"density": {"bar": "met", "least_change_taken_as_resolved": "10%"}, "Young's modulus": {"bar": "missed, with an error in a change of 20%, against a bar of 13% and 44% for predicting no change", "least_change_taken_as_resolved": "22%"}, "refractive index": {"bar": "missed, with an error in a change of 11%, against a bar of 3.5% and 22% for predicting no change", "least_change_taken_as_resolved": "13%"}, "mean bond length": {"bar": "missed, with an error in a change of 2.7% among films, against a bar of 2% and 22% for predicting no change", "least_change_taken_as_resolved": "4%"}, "mean coordination number": {"bar": "missed, with an error in a change of 13% (15% among films), against a bar of 10% and 69% for predicting no change", "least_change_taken_as_resolved": "17%"}}, "failed": {"Tauc gap, between like materials": "an error in a change of 29%, against a bar of 9% and 24% for predicting no change"}}, "doubts": ["Its gap in r²SCAN is under 0.25 eV on the spectrum's finer mesh, and defect levels often inflate such a cell's ε∞, which here is 14.9."], "atoms_in_the_cell": {"As": 12, "Ge": 50, "Se": 31, "Te": 9}, "density_g_per_cm3": 5.027, "youngs_modulus_gpa": 35.588, "mean_coordination": 3.098, "mean_bond_length_angstrom": 2.499, "formation_energy_ev_per_atom": -0.022, "static_dielectric_constant": 24.089, "refractive_index": 4.138, "tauc_gap_ev": 0.564, "bulk_modulus_gpa": 25.462, "shear_modulus_gpa": 14.044, "electronic_dielectric_constant": 14.882, "hse06_gap_between_levels_at_gamma_ev": 0.684, "failures": [], "structure_from_the_learned_potential": {"cubic_cell_side_angstrom": 13.896, "positions_angstrom": {"As": [[12.555, 5.695, 7.615], [7.309, 1.248, 12.512], [1.562, 4.082, 2.235], [1.113, 6.336, 10.125], [2.54, 10.092, 9.544], [8.068, 10.701, 10.158], [8.177, 12.877, 9.017], [0.484, 5.577, 3.842], [1.24, 7.707, 2.789], [11.935, 5.219, 3.558], [7.368, 12.786, 13.442], [10.721, 5.832, 9.295]], "Ge": [[12.098, 2.789, 3.995], [1.662, 1.176, 5.183], [0.518, 13.661, 1.781], [7.337, 6.819, 10.683], [6.786, 5.69, 4.122], [1.211, 5.038, 13.837], [8.103, 10.071, 12.825], [8.5, 12.123, 5.409], [2.381, 13.74, 11.743], [6.66, 12.64, 7.054], [13.072, 11.976, 10.408], [13.547, 9.45, 3.87], [9.793, 13.076, 13.286], [13.612, 2.233, 12.492], [9.135, 7.985, 11.881], [8.548, 1.389, 2.239], [13.589, 6.135, 12.163], [1.878, 3.652, 9.514], [3.353, 10.416, 2.064], [5.691, 10.249, 9.702], [5.274, 8.174, 11.103], [1.545, 9.014, 0.499], [9.102, 3.732, 6.233], [2.604, 0.098, 7.325], [4.637, 5.112, 7.855], [6.103, 4.491, 13.551], [9.189, 9.132, 8.574], [3.447, 7.244, 3.991], [1.859, 11.595, 7.713], [12.695, 9.478, 10.835], [9.66, 2.132, 4.37], [0.546, 8.594, 9.388], [10.759, 12.956, 9.564], [11.207, 11.158, 1.926], [6.541, 0.174, 10.409], [6.629, 4.285, 6.205], [11.643, 4.811, 11.323], [13.741, 2.274, 2.142], [5.082, 0.688, 7.186], [3.318, 6.624, 11.156], [11.144, 0.84, 7.632], [9.88, 7.866, 5.019], [9.622, 4.476, 12.895], [2.375, 11.52, 4.133], [10.861, 5.609, 5.789], [8.132, 3.521, 0.942], [7.041, 13.255, 1.974], [4.613, 12.65, 2.248], [10.822, 8.128, 10.095], [2.172, 6.636, 6.268]], "Se": [[4.782, 9.195, 3.543], [10.877, 10.973, 13.307], [1.533, 11.315, 11.372], [5.864, 1.973, 9.031], [12.38, 3.266, 0.324], [10.366, 13.786, 5.429], [4.287, 12.923, 4.637], [9.583, 6.687, 13.803], [4.833, 5.575, 2.781], [3.153, 6.452, 13.577], [2.628, 4.131, 6.906], [13.846, 13.833, 12.792], [7.637, 4.457, 11.358], [0.463, 13.037, 4.391], [12.996, 8.303, 12.962], [1.927, 3.123, 12.516], [7.542, 7.944, 4.534], [8.74, 4.824, 2.926], [12.731, 2.896, 10.383], [13.383, 11.648, 7.961], [5.239, 2.175, 13.182], [3.995, 7.412, 7.809], [9.841, 10.111, 6.386], [4.317, 4.538, 10.31], [1.703, 0.926, 9.399], [13.753, 10.759, 1.652], [10.336, 0.586, 11.433], [9.634, 2.596, 8.253], [8.1, 11.398, 3.135], [2.103, 10.003, 5.951], [4.826, 12.375, 10.634]], "Te": [[10.797, 0.297, 1.492], [5.504, 10.362, 7.111], [5.576, 9.104, 13.445], [3.037, 0.501, 1.193], [7.557, 7.15, 8.082], [5.561, 2.179, 5.08], [11.184, 8.38, 2.786], [13.091, 8.227, 7.154], [13.224, 2.227, 6.381]]}}, "structure_relaxed_by_dft": {"cubic_cell_side_angstrom": 13.898, "positions_angstrom": {"As": [[12.631, 5.569, 7.404], [7.423, 1.131, 12.401], [1.519, 4.101, 2.243], [1.27, 6.371, 10.237], [2.648, 10.093, 9.618], [8.448, 10.841, 9.838], [8.214, 12.972, 8.68], [0.345, 5.588, 3.84], [0.991, 7.688, 2.652], [11.867, 5.094, 3.404], [7.217, 12.827, 13.501], [10.841, 5.768, 9.113]], "Ge": [[12.131, 2.716, 3.963], [1.631, 1.194, 5.329], [0.846, 13.722, 1.761], [7.408, 6.751, 10.584], [6.669, 5.84, 4.183], [1.199, 5.17, 13.89], [8.079, 10.099, 12.548], [8.524, 11.824, 5.43], [2.576, 13.531, 11.927], [6.58, 12.78, 6.728], [13.07, 11.909, 10.564], [13.319, 9.503, 3.717], [9.673, 12.882, 13.4], [13.6, 2.17, 12.49], [9.172, 7.944, 11.782], [8.632, 1.494, 2.206], [13.603, 6.121, 12.127], [1.936, 3.601, 9.961], [3.206, 10.787, 1.931], [6.023, 10.26, 9.713], [5.463, 8.203, 11.231], [1.255, 9.242, 0.436], [9.099, 3.723, 6.095], [2.637, 0.151, 7.508], [4.537, 4.962, 7.928], [6.006, 4.348, 13.228], [9.342, 9.064, 8.316], [3.179, 7.52, 3.828], [1.899, 11.664, 7.837], [12.66, 9.404, 10.763], [9.743, 2.052, 4.361], [0.647, 8.582, 9.399], [10.747, 12.909, 9.476], [10.512, 11.17, 2.428], [6.675, 0.101, 10.278], [6.654, 4.438, 6.253], [11.689, 4.819, 11.21], [13.754, 2.203, 2.102], [5.065, 0.767, 7.241], [3.402, 6.751, 11.369], [11.101, 0.817, 7.557], [9.874, 7.705, 4.939], [9.684, 4.407, 12.795], [2.237, 11.669, 4.151], [10.857, 5.513, 5.636], [8.063, 3.574, 0.856], [7.02, 13.497, 1.972], [4.574, 13.029, 2.349], [10.81, 8.036, 9.972], [2.386, 6.794, 6.198]], "Se": [[4.627, 9.366, 3.398], [10.293, 10.587, 13.82], [1.527, 11.172, 11.497], [5.785, 1.991, 9.149], [12.324, 3.132, 0.322], [10.313, 13.765, 5.365], [4.201, 12.992, 4.758], [9.541, 6.629, 13.705], [4.532, 5.64, 3.085], [3.137, 6.595, 13.752], [2.431, 4.453, 6.675], [0.133, 13.811, 12.933], [7.696, 4.408, 11.217], [0.336, 13.123, 4.505], [12.934, 8.27, 12.935], [1.919, 3.167, 12.565], [7.513, 8.08, 4.617], [8.481, 4.904, 2.823], [12.755, 2.813, 10.347], [13.432, 11.665, 8.106], [5.301, 1.972, 13.036], [4.043, 7.393, 7.797], [10.615, 9.532, 6.324], [4.329, 4.648, 10.637], [1.888, 0.832, 9.752], [13.516, 10.775, 1.564], [10.441, 0.334, 11.565], [9.571, 2.567, 8.14], [7.923, 11.451, 2.976], [2.12, 10.138, 6.006], [5.046, 12.259, 10.734]], "Te": [[10.808, 0.115, 1.531], [5.491, 10.43, 7.17], [5.841, 8.953, 13.686], [3.182, 1.223, 1.755], [7.616, 7.096, 7.971], [5.444, 2.326, 5.154], [11.074, 8.244, 2.672], [13.804, 7.95, 6.877], [13.159, 2.26, 6.432]]}}, "run_times": ["melt and quench on a learned NEP in LAMMPS, and an anneal on PET-MAD-S 1.6, 6 runs (96 to 102 atoms): 783 to 1,378 s each on 4 vCPUs (AMD EPYC, Intel Xeon).", "r²SCAN+rVV10 relaxation in VASP, 6 runs (96 to 102 atoms): 295 to 1,997 s each on 16 vCPUs (AMD EPYC, Intel Xeon).", "r²SCAN response to a field in VASP, 3 runs (96 to 102 atoms): 1,719 to 2,413 s each on 16 vCPUs (AMD EPYC, Intel Xeon).", "r²SCAN+rVV10 force constants in VASP, 3 runs (96 to 102 atoms): 546 to 722 s each on 16 vCPUs (AMD EPYC).", "r²SCAN+rVV10 elastic constants in VASP, 6 runs (96 to 102 atoms): 624 to 1,322 s each on 16 vCPUs (AMD EPYC, Intel Xeon).", "HSE06 levels in VASP, 4 runs (96 to 102 atoms): 160 to 242 s each on 16 vCPUs (AMD EPYC, Intel Xeon).", "r²SCAN optical spectrum in VASP, 4 runs (96 to 102 atoms): 360 to 828 s each on 16 vCPUs (AMD EPYC).", "r²SCAN response to a field in VASP, with no result: 113 s on 16 vCPUs (AMD EPYC)."]}